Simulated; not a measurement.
{"formula": "LaMg5Pd2", "space_group": "Immm", "property": "Bader charges", "method": {"name": "r²SCAN, with Bader's analysis of the density", "program": "our DFT code", "known_error": "In our tests on over 100 crystals, our DFT code's and VASP's mean charges of an element differed by 0.01 e in the median, and by about 0.3 e at most, in perchlorates, where our DFT code's match a calculation with all the electrons."}, "notes": ["Sites are numbered by element in the order of the structure's list, and are given only where an element's atoms differ by 0.05 e or more.", "A Bader charge is not an oxidation state: in a salt it's usually smaller, and in an alloy it also counts how the atoms share the space.", "Our own script averages the atoms' charges, and gives any maximum of the density on a bond between two like atoms of a non-metal or metalloid to those atoms.", "Electrons between the atoms, as in an electride, count as an atom's unless the density has a maximum there."], "structure": {"cell": {"a": 4.235, "b": 8.287, "c": 10.064}, "sites": [["La", "2a", 0, 0, 0], ["Mg", "2d", 0.5, 0, 0.5], ["Mg", "8l", 0, 0.1838, 0.3383], ["Pd", "4j", 0.5, 0, 0.2338]], "relaxed_in": "r²SCAN", "starting_structure": "a calculated one from the Alexandria database"}, "values": {"mean_charges_e": {"La": 1.45, "Mg": 1.13, "Pd": -3.55}, "charges_of_unlike_sites_e": {"Mg1": 1.06, "Mg2": 1.15}, "mean_basin_volumes_Å3": {"La": 25.9, "Mg": 11.2, "Pd": 47.4}}, "ground_state": {"method": "r²SCAN", "program": "our DFT code", "energy_above_hull_meV_per_atom": 23, "magnetic_order": "none"}, "run_times": {"this_property": ["Our DFT code, r²SCAN single point with Bader charges (8 atoms, 540 k-points): 31 s on 4 vCPUs (AMD EPYC)."]}}